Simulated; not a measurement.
{"formula": "Nb2O5", "space_group": "C2/m", "property": "a calculation that gave no result", "of": {"calculation": "a search for hops in a learned potential", "settings": {"ion": "O", "by": "interstitial"}}, "method": {"name": "a search for hops in a learned potential, for the crystal as relaxed in r²SCAN", "program": "UPET 0.3.1, and the DFT code"}, "notes": ["The remaining notes are on the crystal's structure and ground state.", "The gap in r²SCAN is typically 20 to 30% too narrow, by our tests."], "caution": "The crystal's structure or ground state is in some doubt; see the notes after the results.", "structure": {"cell": {"a": 12.895, "b": 3.824, "c": 3.983, "beta": 90.7}, "sites": [["Nb", "4i", 0.1463, 0, 0.0664], ["O", "2a", 0, 0, 0], ["O", "4i", 0.1487, 0, 0.512], ["O", "4i", 0.3152, 0, 0.996]], "relaxed_in": "r²SCAN", "starting_structure": "a calculated one from the Materials Project"}, "ground_state": {"method": "r²SCAN", "program": "dft", "energy_above_hull_meV_per_atom": 8, "magnetic_order": "none"}, "notes_on_the_results": {"notes": ["No barrier is given for interstitial O, since the search in the learned potential failed to reach the saddle of a hop that may decide the barrier, and a second search, in PET-OMat, gave no sound path either. So DFT had no sound path to calculate. The search ran in the learned potential PET-MAD, in a supercell of 63 atoms that repeats every 9.5 Å, with the crystal's lattice held. The interstitial and its saddles were then relaxed again in a cell of 315 atoms (16.6 Å), whose energies are given. The potential has no notion of charge. The interstitial can rest in several forms. Form A is at (0.00, 0.19, 0.00), with 2 Nb at 2.09 Å and 1 O at 1.48 Å. Form B, which is 0.52 eV higher, is at (0.09, 0.25, 0.45), with 1 Nb at 1.94 Å and 1 O at 1.47 Å. Form C, which is 0.65 eV higher, is at (0.07, 0.00, 0.43), with 1 Nb at 1.90 Å and 1 O at 1.47 Å. Energies are counted from the interstitial's lowest form. The interstitial's lowest hops are one from form A to form A, of 3.09 Å along b, with its saddle at 1.91 eV; one from form C to form C, in which 2 atoms move, but not in step, by 2.44 and 1.93 Å, at 1.95 eV in the smaller cell; one from form C to form C, in which 2 atoms move, but not in step, by 1.93 and 1.93 Å, at 1.97 eV in the smaller cell. A saddle that is given only for the smaller cell couldn't be followed into the larger. Of 40 candidate hops, 3 were followed to a saddle. As the potential relaxes them, without DFT, the hops that it followed to a saddle cross the crystal along b at 1.91 eV, which is at best an upper limit. That figure doesn't count as a value. Halfway along, and roughly relaxed by the potential in the smaller cell, one hop whose saddle wasn't reached lies at 0.21 eV (though its saddle is probably over 0.53). The search broke down there, so that is no result. Its band had its highest image at 2.35 eV when given up, which is no result either. The search was then repeated with PET-OMat as the potential. As the potential relaxes them, without DFT, the hops that it followed to a saddle cross the crystal along b at 0.63 eV, which is at best an upper limit. That figure doesn't count as a value. Halfway along, and roughly relaxed by the potential in the smaller cell, 2 hops whose saddles weren't reached lie at 0.11 eV (though its saddle is probably over 0.63) and 0.28 eV (though its saddle is probably over 0.50). The search broke down there, so that is no result. Their bands had their highest images at 8.30 eV and 1.98 eV when given up, which is no result either. Every barrier, place, length and energy here, but the perfect crystal's, comes from structures that the learned potential relaxed and DFT didn't. Fixed settings of the search for hops, unless a run says otherwise: BFGS relaxes the defect's forms to 0.015 eV/Å or for 150 steps, whichever comes first. Each hop is first relaxed halfway along, in up to 5 of the roomiest ways past the atoms in between. Only hops that may bear on a barrier, and a few more, get a band, by one of those ways. Another way gets one only if its middle lies below that band's top, so a lower way can be missed. A band starts with 5 to 9 images between its ends, and has springs of 1 eV/Å² and the improved tangent. FIRE moves it to 0.3 eV/Å or for 25 steps, and then, with its top image climbing and looser limits for the others, to 0.04 eV/Å or for 80 steps. A band that passes a resting place is split there. A top image that hasn't settled is then moved on its own, by BFGS. A hop is given up if its ends relax to other places, if over 0.12 eV/Å is left on its top image, or if an atom jumps over 2.2 Å between images. In a larger cell BFGS relaxes each form and saddle to 0.01 eV/Å or for 110 steps, with a saddle kept from moving along its band. Any band still running 120 minutes into the search is stopped, and so is any relaxation at 180 minutes. Within one search, any second potential only recalculates the energies, with no atom moved, and its figures aren't given here.", "The remaining notes are on the crystal's structure and ground state.", "The crystal lies 8 meV per atom above another structure of this formula, a measured one (COD 1528678) in space group C2/c."]}, "run_times": {"this_calculation": ["The learned potential PET-MAD, relaxations and nudged elastic bands for an interstitial's hops, then single points of the smaller cell in PET-OMat (64 atoms, at least 3 paths, minima and saddles relaxed again with 316 atoms): 2.1 h on 16 vCPUs (AMD EPYC).", "The learned potential PET-OMat, relaxations and nudged elastic bands for an interstitial's hops, then single points of the smaller cell in PET-MAD (64 atoms, at least 7 paths, minima and saddles relaxed again with 316 atoms): 59 min on 16 vCPUs (AMD EPYC).", "Together these used 48 vCPU-hours."]}}